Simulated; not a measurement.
{"title": "W dissolved in hexagonal NbN", "series": ["Guests in hexagonal NbN, between the sites", "Guests in hexagonal NbN, on the Nb site", "W in conducting nitrides, between the sites", "W in conducting nitrides, on a metal's site"], "method": "Plane-wave PAW DFT in our DFT code, in a neutral periodic cell of the ideal crystal, of fixed size, at 0 K, with no zero-point energy or spin–orbit coupling. The learned potential PET-OMat-S 1.0 proposed starting structures, and gives none of the values. r²SCAN relaxed them with quicker settings: a 2×2×2 k-mesh, a smearing of 0.2 eV, coarser grids, larger cores for a host's late metals, and plane waves that fade out around 390 eV. r²SCAN's energies are single points at those structures, on a 6×6×6 mesh (interpolated from a coarser one) with that cutoff at 510 eV and a search for lower electronic and magnetic states, and are extrapolated from a smearing of 0.1 eV to none. PBEsol, RPBE and optB86b-vdW gave single points on the coarse mesh, with spin only where r²SCAN has moments and with those structures stretched to each one's own lattice, and take r²SCAN's correction for the mesh.", "definitions": "A solution energy is that of putting one guest atom in the crystal, and is positive where that costs energy. The guest comes from body-centred cubic W. A removed host atom goes to a reservoir at either of two limits. Each is where the host meets that pure element (body-centred cubic Nb; N₂ gas) or, if that comes first, where the other element's vacancies cost nothing. Each method has its own limits, which are named as in r²SCAN. These are outer bounds, which ignore antisites, the host's other compounds and any that the guest would form. A relaxation volume is by how much the defect would swell the crystal at a fixed shape (which the bulk modulus also assumes), from the cell's pressure. The strain energy is roughly what that swelling would take off the solution energy, and hasn't been taken off. A route's highest saddle includes the making of any vacancy, and so is its activation energy in equilibrium, along its easiest direction. Routes and sites that aren't listed aren't compared, and may be lower.", "known_errors": "These solution energies haven't been checked against measurements. Interstitials' barriers in compounds haven't been checked against measurements. In compounds, activation energies were on average 51% off the measured ones, and 9 of 10 were too high. That misses our mark for the values. In tests, a final mesh 1.6 times as dense moved 9 solution energies by 0.03 eV on average (0.9% of their size, and 0.06 eV at most). Cells of twice the size moved 15 solution energies by 0.05 eV on average (1.4% of their size, and 0.19 eV at most). VASP in our DFT code's place moved 9 solution energies by 0.01 eV on average (0.3% of their size, and 0.03 eV at most).", "doubts": ["Some of these results are doubtful; see the notes after them."], "host": {"name": "hexagonal NbN", "structure": "WC type", "space_group": "P-6m2 (187)", "r²SCAN lattice constants, Å": [2.953, 2.953, 2.876], "r²SCAN bulk modulus, GPa": 332, "supercell": "128 sites, at least 11.5 Å from their images", "formation energy, eV per atom": {"r²SCAN": -1.33, "PBEsol": -1.33, "RPBE": -0.95, "optB86b-vdW": -1.34}, "r²SCAN mean Bader charges, e": {"Nb": 1.59, "N": -1.59}, "r²SCAN chemical potentials, in eV from the pure elements'": {"Nb-rich": {"Nb": 0.0, "N": -2.66}, "N-rich": {"Nb": -2.66, "N": 0.0}}}, "sites": {"on the Nb site": {"solution energy, eV": {"against pure Nb": {"r²SCAN": 1.5, "PBEsol": 1.38, "RPBE": 1.39, "optB86b-vdW": 1.4}, "Nb-rich": {"r²SCAN": 1.5, "PBEsol": 1.38, "RPBE": 1.39, "optB86b-vdW": 1.4}, "N-rich": {"r²SCAN": -1.15, "PBEsol": -1.28, "RPBE": -0.52, "optB86b-vdW": -1.27}}, "agreement": "r²SCAN, PBEsol, RPBE and optB86b-vdW put its value against pure Nb from 1.38 to 1.50 eV, a spread of 8% of r²SCAN's value.", "in r²SCAN": {"guest's nearest atoms' distances, Å": {"N": [2.19, 2.19, 2.19, 2.19, 2.19, 2.19]}, "guest's Bader charge, e": 1.42, "guest's Bader volume, Å³": 12.6, "guest's moment, μB": 0.0, "relaxation volume, Å³": -1.5, "those distances in the perfect crystal, Å": {"N": [2.23, 2.23, 2.23, 2.23, 2.23, 2.23], "Nb": [2.88, 2.88]}, "guest's distance from the site, Å": 0.0, "largest move of a host atom, Å": 0.04, "strain energy of the fixed cell, eV": 0.0, "atoms around the guest (x y z from it, Å)": "N 1.45 -0.84 1.41; N 1.45 -0.84 -1.41; N -1.45 -0.84 1.41; N 0.00 1.68 1.41; N 0.00 1.68 -1.41; N -1.45 -0.84 -1.41; Nb 0.00 0.00 2.88; Nb 0.00 0.00 -2.88; Nb 1.47 -2.55 0.00; Nb 2.95 0.00 0.00; Nb -1.47 2.55 0.00; Nb -2.95 0.00 0.00; Nb -1.47 -2.55 0.00; Nb 1.47 2.55 0.00"}}, "added, as an interstitial": {"solution energy, eV": {"r²SCAN": 12.5, "PBEsol": 12.36, "RPBE": 11.47, "optB86b-vdW": 12.25}, "agreement": "r²SCAN, PBEsol, RPBE and optB86b-vdW put it from 11.47 to 12.50 eV, a spread of 8% of r²SCAN's value.", "in r²SCAN": {"form": "The guest lies off the sites, 1.3 Å from the nearest. Empty or shared sites: Nb (1.3 Å from the guest), Nb (1.6 Å from the guest), Nb (4.2 Å from the guest), Nb (4.5 Å from the guest). An atom of Nb (2.5 Å from the guest) lies off the sites, 1.94 Å from an atom of N. An atom of Nb (2.6 Å from the guest) lies off the sites, 2.01 Å from an atom of N. An atom of Nb (4.5 Å from the guest) lies off the sites, 2.18 Å from an atom of N. An atom of Nb (5.1 Å from the guest) lies off the sites, 1.94 Å from an atom of N.", "guest's nearest atoms' distances, Å": {"N": [1.97, 1.97, 1.99], "Nb": [2.46]}, "guest's Bader charge, e": 0.89, "guest's Bader volume, Å³": 15.0, "guest's moment, μB": 0.0, "relaxation volume, Å³": 32.2, "atoms around the guest (x y z from it, Å)": "N 1.71 -0.97 -0.12; N 0.02 1.97 -0.12; N -1.72 -0.99 -0.10; Nb -0.22 -0.13 -2.45; Nb 0.00 0.00 2.59; Nb -1.46 2.60 1.30; Nb 1.52 -2.56 1.30; Nb -2.99 -0.02 1.30; Nb 2.99 -0.01 1.30; Nb -1.51 -2.58 1.30; Nb 1.49 2.60 1.30; Nb -1.45 2.57 -1.58; Nb 1.50 -2.54 -1.58; N 1.75 -0.99 2.72; N 0.02 2.01 2.72; N -1.75 -1.01 2.71; Nb 2.99 0.00 -1.57; Nb 1.50 2.59 -1.57; Nb -3.03 -0.02 -1.55; Nb -1.54 -2.62 -1.55; N -2.95 1.71 -0.13; N 0.01 -3.41 -0.13", "strain energy of the fixed cell, eV": 0.77}}}, "compared": {"Nb-rich": {"lowest of these sites": {"r²SCAN": "Nb site", "PBEsol": "Nb site", "RPBE": "Nb site", "optB86b-vdW": "Nb site"}, "each route's highest saddle over the guest on its lowest site, eV": {"as an interstitial": {"r²SCAN": 13.28, "PBEsol": 13.18, "RPBE": 12.51, "optB86b-vdW": 12.95}, "by Nb vacancies": {"r²SCAN": 6.84, "PBEsol": 6.86, "RPBE": 6.08, "optB86b-vdW": 6.83}}, "lowest of these routes": {"r²SCAN": "by Nb vacancies", "PBEsol": "by Nb vacancies", "RPBE": "by Nb vacancies", "optB86b-vdW": "by Nb vacancies"}}, "N-rich": {"lowest of these sites": {"r²SCAN": "Nb site", "PBEsol": "Nb site", "RPBE": "Nb site", "optB86b-vdW": "Nb site"}, "each route's highest saddle over the guest on its lowest site, eV": {"as an interstitial": {"r²SCAN": 15.94, "PBEsol": 15.84, "RPBE": 14.42, "optB86b-vdW": 15.63}, "by Nb vacancies": {"r²SCAN": 4.19, "PBEsol": 4.2, "RPBE": 4.17, "optB86b-vdW": 4.16}}, "lowest of these routes": {"r²SCAN": "by Nb vacancies", "PBEsol": "by Nb vacancies", "RPBE": "by Nb vacancies", "optB86b-vdW": "by Nb vacancies"}}}, "notes_on_the_results": {"doubts": ["The route as an interstitial has doubts, which its own record lists."]}, "run_times": ["r²SCAN relaxation of the perfect supercell, in our DFT code (128 atoms): 78 s on 16 vCPUs (AMD EPYC).", "r²SCAN single points at the full cutoff, on the fine mesh with a search for lower electronic states, and on the coarse mesh, in our DFT code, 6 runs (128 to 129 atoms): 513 to 2,701 s each on 16 vCPUs (AMD EPYC, Intel Xeon).", "single points in PBEsol, RPBE, optB86b-vdW, in our DFT code, 3 runs (128 to 129 atoms): 111 to 554 s each on 8 vCPUs (AMD EPYC).", "relaxations of a reference crystal or molecule in each functional, in our DFT code, 8 runs (1 to 2 atoms): 7 to 19 s each on 8 vCPUs (AMD EPYC).", "a search for single sites' forms with the learned potential PET-OMat-S 1.0, which only proposes structures (128 atoms): 63 s on 4 vCPUs (AMD EPYC).", "r²SCAN relaxations of one site, in our DFT code (128 atoms): 199 s on 8 vCPUs (AMD EPYC).", "a search for forms and paths with the learned potential PET-OMat-S 1.0, which only proposes structures (129 atoms): 2,968 s on 8 vCPUs (AMD EPYC).", "a stretch of the search for the lowest path, which is many r²SCAN relaxations and elastic bands, in our DFT code, 9 runs (129 atoms): 2,452 to 3,863 s each on 16 vCPUs (AMD EPYC).", "single points in HSE06, in our DFT code (129 atoms): 1,659 s on 32 vCPUs (Intel Xeon)."]}